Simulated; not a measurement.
{"formula": "K3SbS4", "space_group": "Cmc2_1", "property": "the optical frequencies, with the atoms that move in each", "method": {"name": "lattice dynamics at Γ, starting from the crystal as relaxed in SCAN", "program": "VASP 6.6.1", "run_in": "SCAN", "as_run": ["VASP calculated the vibrations at Γ from displacements in SCAN, for the relaxed crystal."], "in_general": "The harmonic frequencies at the zone centre of the primitive cell are calculated in the ground state's own method and magnetic order, for a metal or an insulator. They leave out the longitudinal shift, anharmonicity and the rest of the zone, so they can't show that a crystal is stable. Against 15 or more crystals' measurements, r²SCAN's and HSE06's highest frequency was typically 2 or 3% off, more if soft. Our DFT code gives the force constants, or VASP the forces on displaced atoms, from which our own scripts take them. The scripts impose the crystal's symmetry and the acoustic sum rule, and find the modes."}, "notes": ["VASP calculated the vibrations at Γ from displacements in SCAN, for the relaxed crystal."], "structure": {"cell": {"a": 10.657, "b": 11.351, "c": 7.677}, "sites": [["K", "4a", 0, 0.1978, 0], ["K", "8b", 0.2205, 0.4655, 0.0071], ["Sb", "4a", 0, 0.2567, 0.501], ["S", "4a", 0, 0.0715, 0.3619], ["S", "4a", 0, 0.4074, 0.2902], ["S", "8b", 0.18, 0.2744, 0.6759]], "relaxed_in": "SCAN", "starting_structure": "a measured one from the Crystallography Open Database"}, "values": {"lowest_optical_vibration_at_Γ_in_cm⁻¹": 22, "highest_vibration_at_Γ_without_the_longitudinal_shift_in_cm⁻¹": 373}, "notes_on_the_results": {"notes": ["Optical vibrations at Γ in cm⁻¹, each with the element that has the largest share of its kinetic energy: 22 (73% K), 52 (41% K), 58 (46% Sb), 60 (81% K), 60 (41% Sb), 61 (83% K), 64 (59% K), 86 (74% K), 87 (56% K), 88 (80% K), 88 (53% K), 96 (53% K), 102 (83% K), 115 (88% K), 116 (82% K), 123 (84% S), 124 (59% S), 126 (50% S), 133 (70% K), 134 (53% K), 140 (55% K), 141 (58% S), 141 (86% K), 143 (78% K), 146 (76% K), 147 (56% S), 152 (51% K), 174 (94% S), 175 (95% S), 176 (92% S), 176 (99% S), 189 (75% S), 190 (73% S), 190 (75% S), 194 (85% S), 195 (78% S), 196 (80% S), 348 (95% S), 350 (98% S), 357 (80% S), 360 (77% S), 364 (76% S), 366 (73% S), 369 (73% S), 373 (73% S). In a polar crystal these are the transverse frequencies.", "Each element's frequency in cm⁻¹, if one of its atoms moved in every primitive cell, all in step, with the other atoms held, as a root mean square over sites and directions: K 114, Sb 203 and S 227. The root mean square of all the frequencies at Γ, with the three acoustic ones as zero, is 189 cm⁻¹."]}, "run_times": {"this_calculation": ["VASP, SCAN forces in one displaced cell for Γ phonons, 28 runs (16 atoms, 32 k-points): 2.1 to 6.1 min each on 16 vCPUs, summing to 1.8 h."]}}